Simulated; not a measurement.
{"title": "PH₃(g) → PH₂* + H*, at two bonded surface atoms (bare In and bare As) on GaAs(110)", "sort": "dissociative adsorption", "process": "epitaxy on GaAs from the vapour, or its doping, pretreatment or contamination", "equation": "PH₃(g) → PH₂* + H*", "surface": "GaAs(110): unreconstructed, and the face of cleavage rather than the usual one of growth. It is clean. The site is two bonded surface atoms (In and As), which are bare. In the equation, * marks a group on the surface.", "molecules": ["phosphine"], "series": [{"series": "dissociative adsorption, as the site's atoms change (reaction: PH₃(g) → PH₂* + H*; crystal: GaAs; face: (110); cover of the other sites: none; site: two bonded surface atoms)", "what_changes": "the site's atoms", "here": "at two bonded surface atoms (bare In and bare As)"}, {"series": "dissociative adsorption, as the reaction changes (crystal: GaAs; face: (110); cover of the other sites: none; at two bonded surface atoms (bare In and bare As))", "what_changes": "the reaction", "here": "PH₃(g) → PH₂* + H*"}], "method": {"slab": "The slab has 5 atomic layers, and was built at the bulk's r²SCAN+rVV10 lattice constants. Its lowest layer is held, as is the underside's ending of H. The top's reconstruction and cover were chosen, and weren't tested against others. For this record DFT relaxed all but the 24 held atoms of the slab's 72 (Ga₂₉InAs₃₀H₁₂), in a periodic cell of 11.98 by 11.30 Å at 90° (1.35 nm²) that is 25 Å high.", "dft": "Plane-wave PAW DFT in our DFT code, with a cutoff of 510 eV (around which the plane waves fade out), a 2×2 mesh of k-points shifted from Γ by 0.5 and 0.5 of a step, Gaussian smearing of 0.02 eV and a dipole correction. Each gas is one molecule in a box, at the same cutoff. Structures were converged on r²SCAN+rVV10's own forces, to 0.03 eV/Å unless a doubt says otherwise, by our optimiser, in which a learned potential only chooses the next point. Each energy is then a single point with a search for lower electronic states, magnetic ones included. The values in HSE06-D3(BJ), rev-vdW-DF2, RPBE and ωB97M-V are such single points on r²SCAN+rVV10's structures, and not those methods' own minima or saddles. RPBE has no dispersion term, so can put a state that dispersion binds, as it does a large adsorbed molecule, far too high.", "search": "Paths were searched with the potential PET-MAD (PET-MAD-S 1.6, learned from r²SCAN without spin), with D3(BJ) added. From 2 choices of reacting atoms it relaxed 107 poses with the bonds half made, tried to climb from 16 of them to saddles, and drove the bonds from 10 other starts, and found 12 paths, repeats included. The choices were of these sorts: PH₂ goes to the In atom and H to the As atom; PH₂ goes to the As atom and H to the In atom. 3 of the lowest paths were then tried in DFT. The record gives one that runs downhill from the gas if there is one, and otherwise the lowest, preferring those without side reactions. Each saddle has a negative curvature in DFT, and was followed down on both sides. A lower path, or another reaction altogether, may exist. Any barrier between the gas and the path's start wasn't searched for in DFT.", "zero_point_terms": "They are harmonic, from the vibrations of 10 atoms at and around the reacting bonds, with all the others held. Each is for r²SCAN+rVV10's own states, and needn't suit a method whose value is between others.", "warnings": "The optimiser's points go through the program's interface for dynamics, which can warn of a trajectory's energy whenever the search jumps to an unrelated structure. A real change of electronic state at a given structure shows against its single point, and is then listed as a doubt."}, "known_errors": ["This sort of step missed our check against measurements. Against 3 measured activation energies of hydrides' and HCl's sticking on Si(001) and Ge(001), with zero-point terms added and the lowest of our mechanisms for each, r²SCAN+rVV10 was off by 0.33 eV on average (98% of their mean size), and too low in each. On the same structures the error was 0.26 eV (77%) in HSE06-D3(BJ), 0.21 eV (62%) in rev-vdW-DF2, 0.19 eV (57%) in RPBE. An apparent activation energy of sticking is only a rough measure of the saddle's energy from the gas.", "In 94 random steps of this kind, a second search with two to four times the tries found a path more than 0.1 eV lower, or one with no barrier, in 6, where barriers averaged 1.0 eV. Six slower ones hadn't ended, and neither search can find a mechanism that wasn't among its routes.", "On our structures, mostly of non-metals, VASP's single points repeated 133 of r²SCAN+rVV10's barriers to 0.008 eV on average (1% of their mean size), and 159 reaction energies to 0.012 eV (1%). A finer k-mesh moved such values by under 0.01 eV on average (under 1%), and by 0.17 eV at most.", "Energies are electronic ones, extrapolated to no smearing, with no zero-point, thermal or entropy terms and no spin–orbit coupling. They hold for this slab and coverage, and the slab's size wasn't varied for this case."], "doubts": ["Some of these results are doubtful; see the notes after them."], "reacting_bonds": {"site_and_mechanism": "PH₂ goes to the In atom and H to the As atom", "bonds_to_form": ["P73–In5", "H74–As2"], "bonds_to_break": ["P73–H74"]}, "outcome": "One saddle was found on the path.", "values": [{"quantity": "barrier", "definition": "The energy of the saddle less that of the adsorbed complex. The path itself starts 0.07 eV above the latter, and no barrier between those two was calculated.", "eV": {"r²SCAN+rVV10": 1.53, "HSE06-D3(BJ)": 1.6, "rev-vdW-DF2": 1.47, "RPBE": 1.43, "ωB97M-V": 1.8}, "agreement": "The slab's 4 methods with dispersion span 0.33 eV, or 22% of r²SCAN+rVV10's value.", "zero_point_term_to_add_eV": {"r²SCAN+rVV10": -0.12}}, {"quantity": "saddle's energy from the gas", "definition": "The energy of the saddle less that of the reactants apart. It's negative where the saddle lies below the gas's level.", "eV": {"r²SCAN+rVV10": 0.72, "HSE06-D3(BJ)": 0.66, "rev-vdW-DF2": 0.83, "RPBE": 1.27, "ωB97M-V": 1.03}, "agreement": "The slab's 4 methods with dispersion agree on the sign, and span 0.37 eV, or 51% of r²SCAN+rVV10's value. RPBE, without dispersion, has the same sign as r²SCAN+rVV10.", "zero_point_term_to_add_eV": {"r²SCAN+rVV10": -0.05}}, {"quantity": "reverse barrier", "definition": "The energy of the saddle less that of the path's end.", "eV": {"r²SCAN+rVV10": 1.2, "HSE06-D3(BJ)": 1.26, "rev-vdW-DF2": 1.17, "RPBE": 1.21, "ωB97M-V": 1.54}, "agreement": "The slab's 4 methods with dispersion span 0.37 eV, or 31% of r²SCAN+rVV10's value.", "zero_point_term_to_add_eV": {"r²SCAN+rVV10": -0.07}}, {"quantity": "adsorption energy", "definition": "The energy of the adsorbed complex less that of the reactants apart. It's negative where the gas binds, before it reacts. Only places near the reacting sites were searched.", "eV": {"r²SCAN+rVV10": -0.81, "HSE06-D3(BJ)": -0.95, "rev-vdW-DF2": -0.64, "RPBE": -0.16, "ωB97M-V": -0.77}, "agreement": "The slab's 4 methods with dispersion agree on the sign, and span 0.31 eV, or 38% of r²SCAN+rVV10's value. RPBE, without dispersion, has the same sign as r²SCAN+rVV10.", "zero_point_term_to_add_eV": {"r²SCAN+rVV10": 0.07}}, {"quantity": "reaction energy", "definition": "The energy of the path's end less that of the reactants apart. It's negative where the step releases energy. The product is the minimum in which this path ends, and may not be the lowest.", "eV": {"r²SCAN+rVV10": -0.48, "HSE06-D3(BJ)": -0.6, "rev-vdW-DF2": -0.34, "RPBE": 0.06, "ωB97M-V": -0.51}, "agreement": "The slab's 4 methods with dispersion agree on the sign, and span 0.26 eV, or 54% of r²SCAN+rVV10's value. RPBE, without dispersion, has the opposite sign to r²SCAN+rVV10.", "zero_point_term_to_add_eV": {"r²SCAN+rVV10": 0.02}}], "rate_constants": {"about": "log₁₀ of rates in s⁻¹ over one saddle at one site, by harmonic transition-state theory. Each takes its method's energies, and r²SCAN+rVV10's quantum vibrations of the atoms that the zero-point terms cover, with those under 50 cm⁻¹ raised to that. The spread is that of the methods with dispersion. It isn't the whole error, since tunnelling, other paths, anharmonic motion and the other atoms' entropy are left out. None is given where a barrier is too low for the theory, or from a molecule that the method binds by under 3kT. They haven't been checked against measurements, and aren't rates of growth or etching.", "tables": [{"of": "From the gas over the saddle. It's for a free site and an ideal gas at 1 Torr, and holds while adsorbed molecules mostly desorb again. None is given where they would mostly fill the site.", "rates": [{"celsius": 400, "log10_per_second": {"r²SCAN+rVV10": -2.8, "HSE06-D3(BJ)": -2.3, "rev-vdW-DF2": -3.6, "RPBE": -6.9, "ωB97M-V": -5.1}, "spread_in_decades": 2.8}, {"celsius": 550, "log10_per_second": {"r²SCAN+rVV10": -1.7, "HSE06-D3(BJ)": -1.3, "rev-vdW-DF2": -2.4, "RPBE": -5.1, "ωB97M-V": -3.6}, "spread_in_decades": 2.3}, {"celsius": 700, "log10_per_second": {"r²SCAN+rVV10": -1.0, "HSE06-D3(BJ)": -0.6, "rev-vdW-DF2": -1.6, "RPBE": -3.8, "ωB97M-V": -2.6}, "spread_in_decades": 2.0}]}, {"of": "From the adsorbed complex over the saddle. The molecule can desorb instead, so this doesn't rank gases by how readily they react.", "rates": [{"celsius": 400, "log10_per_second": {"r²SCAN+rVV10": 1.8, "HSE06-D3(BJ)": 1.3, "rev-vdW-DF2": 2.2, "RPBE": null, "ωB97M-V": -0.2}, "spread_in_decades": 2.4}, {"celsius": 550, "log10_per_second": {"r²SCAN+rVV10": 3.8, "HSE06-D3(BJ)": 3.3, "rev-vdW-DF2": 4.1, "RPBE": null, "ωB97M-V": 2.1}, "spread_in_decades": 2.0}, {"celsius": 700, "log10_per_second": {"r²SCAN+rVV10": 5.1, "HSE06-D3(BJ)": 4.8, "rev-vdW-DF2": 5.4, "RPBE": null, "ωB97M-V": 3.8}, "spread_in_decades": 1.6}]}, {"of": "Backwards from the path's end over the saddle.", "rates": [{"celsius": 400, "log10_per_second": {"r²SCAN+rVV10": 3.8, "HSE06-D3(BJ)": 3.3, "rev-vdW-DF2": 4.0, "RPBE": 3.7, "ωB97M-V": 1.2}, "spread_in_decades": 2.8}, {"celsius": 550, "log10_per_second": {"r²SCAN+rVV10": 5.3, "HSE06-D3(BJ)": 5.0, "rev-vdW-DF2": 5.5, "RPBE": 5.3, "ωB97M-V": 3.2}, "spread_in_decades": 2.3}, {"celsius": 700, "log10_per_second": {"r²SCAN+rVV10": 6.4, "HSE06-D3(BJ)": 6.1, "rev-vdW-DF2": 6.6, "RPBE": 6.4, "ωB97M-V": 4.7}, "spread_in_decades": 1.9}]}]}, "states": {"about": "All of these are r²SCAN+rVV10's, unless a key names another method. An atom's number is its place in the cell, and a bonded neighbour is any atom within about 1.3 times the sum of the covalent radii, which at a saddle can be a mere contact. Energies count from the surface before the step, with any arriving gas far away. An imaginary wavenumber is from DFT's curvature along a direction that the optimiser's model gave, so its size is a lower limit. Stiff vibrations are the harmonic ones above 1300 cm⁻¹, of the atoms around the reacting bonds alone. A slab's gap and edges are those of the whole thin slab at its k-points, surface states and underside included, so they aren't the material's own. Those points omit Γ, so they can overstate even the slab's gap, and serve only to compare states. Where a molecule has no bound empty level, its LUMO is a state of its box. The dipole is the whole cell's, and is positive where its positive end is on top.", "in_order": [{"state": "the surface before the step", "is": "a minimum", "bonded_neighbours_Å": {"As2": "Ga4 2.40, Ga14 2.47, In5 2.58", "In5": "As2 2.58, As3 2.58, As17 2.58"}, "bader_charges_e": {"As2": -0.65, "In5": 0.75}, "gap_eV": {"r²SCAN+rVV10": 1.76, "HSE06-D3(BJ)": 2.13}, "band_edges_from_the_vacuum_eV": {"r²SCAN+rVV10": {"highest_filled": -5.44, "lowest_empty": -3.69}, "HSE06-D3(BJ)": {"highest_filled": -5.61, "lowest_empty": -3.48}}, "dipole_e_Å": -0.09}, {"state": "the arriving gas", "is": "a molecule of PH₃", "lengths_Å": {"P73–H74": 1.42}, "stiff_vibrations_per_cm": [2395, 2403, 2405], "bonded_neighbours_Å": {"P73": "H74 1.42, H75 1.42, H76 1.42", "H74": "P73 1.42"}, "bader_charges_e": {"P73": 1.52, "H74": -0.51}, "homo_lumo_gap_eV": {"r²SCAN+rVV10": 6.77, "HSE06-D3(BJ)": 6.92}}, {"state": "the adsorbed complex", "is": "a minimum off the path, the lowest that was found with the gas whole, which may lie at another site", "energy_eV": -0.81, "lengths_Å": {"P73–H74": 1.41, "P73–Ga11": 2.49, "P73–As8": 3.65}, "stiff_vibrations_per_cm": [2421, 2450, 2465], "bonded_neighbours_Å": {"As8": "Ga10 2.41, Ga20 2.45, Ga11 2.45", "Ga11": "As23 2.43, As9 2.45, As8 2.45, P73 2.49", "P73": "H75 1.41, H74 1.41, H76 1.41, Ga11 2.49", "H74": "P73 1.41"}, "bader_charges_e": {"As8": -0.68, "Ga11": 0.72, "P73": 1.6, "H74": -0.49, "sum over the atoms from the gas": 0.14}, "gap_eV": {"r²SCAN+rVV10": 1.81, "HSE06-D3(BJ)": 2.19}, "dipole_e_Å": 0.32, "other_bonds_since_the_reactants": "Ga11–P73 formed"}, {"state": "the path's start", "is": "a minimum", "energy_eV": -0.74, "lengths_Å": {"P73–In5": 2.74, "H74–As2": 4.17, "P73–H74": 1.41}}, {"state": "the saddle", "is": "a saddle", "energy_eV": 0.72, "lengths_Å": {"P73–In5": 2.57, "H74–As2": 1.73, "P73–H74": 1.85}, "angles_deg": {"H74–P73–In5": 78, "P73–H74–As2": 122}, "imaginary_wavenumber_per_cm": 830, "stiff_vibrations_per_cm": [2352, 2428], "bonded_neighbours_Å": {"As2": "H74 1.73, Ga4 2.39, Ga14 2.45, In5 2.66", "In5": "P73 2.57, As17 2.59, As3 2.60, As2 2.66", "P73": "H75 1.41, H76 1.42, In5 2.57", "H74": "As2 1.73"}, "bader_charges_e": {"As2": -0.64, "In5": 0.82, "P73": 0.8, "H74": 0.02, "sum over the atoms from the gas": -0.17}, "gap_eV": {"r²SCAN+rVV10": 1.79, "HSE06-D3(BJ)": 2.18}, "dipole_e_Å": 0.01}, {"state": "the path's end", "is": "a minimum", "energy_eV": -0.48, "lengths_Å": {"P73–In5": 2.52, "H74–As2": 1.51, "P73–H74": 4.49}, "stiff_vibrations_per_cm": [2185, 2375, 2393], "bonded_neighbours_Å": {"As2": "H74 1.51, Ga4 2.41, Ga14 2.46, In5 2.73", "In5": "P73 2.52, As3 2.61, As17 2.65, As2 2.73", "P73": "H75 1.42, H76 1.42, In5 2.52", "H74": "As2 1.51"}, "bader_charges_e": {"As2": -0.32, "In5": 0.84, "P73": 0.74, "H74": -0.21, "sum over the atoms from the gas": -0.48}, "gap_eV": {"r²SCAN+rVV10": 1.79, "HSE06-D3(BJ)": 2.19}, "dipole_e_Å": -0.2}]}, "structures": {"about": "Positions in Å of the reacting groups and the atoms that hold them, with the vacuum along +z. The slab is periodic in its plane, so two bonded atoms may be printed a cell apart. The minima and saddles are r²SCAN+rVV10's.", "the path's start": "As2 3.87 1.04 15.57; As3 8.13 1.02 15.55; Ga4 1.98 2.32 14.83; In5 6.00 2.46 15.13; Ga14 3.97 -0.05 13.37; As17 5.99 4.21 13.21; P73 6.21 3.97 17.41; H74 5.81 3.22 18.54; H75 5.51 5.17 17.67; H76 7.50 4.35 17.84", "the saddle": "As2 3.92 1.22 15.27; As3 8.12 1.03 15.56; Ga4 1.89 2.39 14.78; In5 6.14 2.68 15.29; Ga14 3.98 -0.20 13.27; As17 6.01 4.24 13.23; P73 5.08 2.94 17.62; H74 4.18 1.46 16.96; H75 4.08 3.92 17.42; H76 5.72 3.52 18.74", "the path's end": "As2 3.98 1.37 15.17; As3 8.13 0.99 15.57; Ga4 1.83 2.40 14.79; In5 6.25 2.81 15.58; Ga14 3.99 -0.12 13.21; As17 6.00 4.15 13.31; P73 5.93 3.91 17.83; H74 3.65 0.38 16.26; H75 5.86 5.22 17.29; H76 7.34 3.99 18.02"}, "notes_on_the_results": {"doubts": ["In the adsorbed complex the molecule is bonded to Ga11, outside the named site. So a value that counts from or to that complex isn't this site's own."]}, "run_times": ["relaxations with the learned potential PET-MAD and D3(BJ) (72 atoms): 20 s on 8 vCPUs (AMD EPYC).", "search for the step's paths with the learned potential PET-MAD and D3(BJ) (76 atoms): 2,077 s on 16 vCPUs (AMD EPYC).", "r²SCAN+rVV10 relaxation in our DFT code, with the learned potential PET-MAD choosing the steps, 3 runs (72 to 76 atoms): 105 to 131 s each on 16 vCPUs (Intel Xeon).", "r²SCAN+rVV10 single point in our DFT code, with a search for lower electronic states, 6 runs (72 to 76 atoms): 132 to 438 s each on 16 vCPUs (AMD EPYC, AMD EPYC 9755, Intel Xeon, Intel Xeon 6975P-C).", "r²SCAN+rVV10 relaxation of a molecule in our DFT code, with the learned potential PET-MAD choosing the steps, 2 runs (4 atoms): 12 to 22 s each on 8 vCPUs (AMD EPYC).", "r²SCAN+rVV10 single point of a molecule in our DFT code, with a search for lower electronic states (4 atoms): 16 s on 8 vCPUs (AMD EPYC).", "r²SCAN+rVV10 search for saddles and their ends in our DFT code, with the learned potential PET-MAD choosing the steps (76 atoms): 1,877 s on 16 vCPUs (Intel Xeon).", "rev-vdW-DF2 single point of a molecule in our DFT code, with a search for lower electronic states (4 atoms): 9 s on 8 vCPUs (AMD EPYC).", "RPBE single point of a molecule in our DFT code, with a search for lower electronic states (4 atoms): 6 s on 8 vCPUs (AMD EPYC).", "HSE06-D3(BJ) single point of a molecule in our DFT code, with a search for lower electronic states (4 atoms): 10 s on 8 vCPUs (AMD EPYC).", "ωB97M-V single point of a molecule in our DFT code, with a search for lower electronic states (4 atoms): 29 s on 8 vCPUs (AMD EPYC).", "rev-vdW-DF2 single point in our DFT code, with a search for lower electronic states (72 atoms): 101 s on 16 vCPUs (AMD EPYC).", "RPBE single point in our DFT code, with a search for lower electronic states (72 atoms): 90 s on 16 vCPUs (AMD EPYC).", "HSE06-D3(BJ) single point in our DFT code, with a search for lower electronic states (72 atoms): 22 s on one H100.", "ωB97M-V single point in our DFT code, with a search for lower electronic states (72 atoms): 54 s on one H100.", "rev-vdW-DF2 single points on 3 structures in our DFT code, with a search for lower electronic states (76 atoms): 425 s on 16 vCPUs (AMD EPYC 9755).", "RPBE single points on 3 structures in our DFT code, with a search for lower electronic states (76 atoms): 318 s on 16 vCPUs (Intel Xeon 6975P-C).", "HSE06-D3(BJ) single points on 3 structures in our DFT code, with a search for lower electronic states (76 atoms): 67 s on one H100.", "ωB97M-V single points on 3 structures in our DFT code, with a search for lower electronic states (76 atoms): 184 s on one H100.", "r²SCAN+rVV10 force constants by finite differences in our DFT code, 4 runs (72 to 76 atoms): 529 to 1,156 s each on 16 vCPUs (AMD EPYC).", "r²SCAN+rVV10 force constants by finite differences in our DFT code (4 atoms): 36 s on 8 vCPUs (AMD EPYC)."]}